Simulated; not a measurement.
{"formula": "Zn2InRuO6", "space_group": "C2/c", "property": "Bader charges", "method": {"name": "r²SCAN, with Bader's analysis of the density", "program": "our DFT code", "known_error": "In our tests on over 100 crystals, our DFT code's and VASP's mean charges of an element differed by 0.01 e in the median, and by about 0.3 e at most, in perchlorates, where our DFT code's match a calculation with all the electrons."}, "notes": ["Sites are numbered by element in the order of the structure's list, and are given only where an element's atoms differ by 0.05 e or more.", "A Bader charge is not an oxidation state: in a salt it's usually smaller, and in an alloy it also counts how the atoms share the space.", "Our own script averages the atoms' charges, and gives any maximum of the density on a bond between two like atoms of a non-metal or metalloid to those atoms.", "The remaining notes are on the crystal's structure and ground state.", "A non-collinear magnetic order, of which none was calculated, may be lower.", "r²SCAN can choose the wrong magnetic order, or give one to a crystal that really has none."], "caution": "The crystal's structure or ground state is in some doubt; see the notes after the results.", "values": {"mean_charges_e": {"Zn": 1.35, "In": 1.96, "Ru": 2.13, "O": -1.13}, "charges_of_unlike_sites_e": {"O1": -1.11, "O2": -1.22, "O3": -1.07}, "mean_basin_volumes_Å3": {"Zn": 10.6, "In": 11.6, "Ru": 10.0, "O": 12.7}}, "structure": {"cell": {"a": 9.605, "b": 9.169, "c": 5.449, "beta": 97.62}, "sites": [["Zn", "8f", 0.1819, 0.0942, 0.302], ["In", "4e", 0, 0.4104, 0.25], ["Ru", "4e", 0, 0.773, 0.25], ["O", "8f", 0.1059, 0.2443, 0.0764], ["O", "8f", 0.1126, 0.401, 0.6264], ["O", "8f", 0.1248, 0.0905, 0.6365]], "relaxed_in": "r²SCAN", "starting_structure": "a calculated one from the Alexandria database"}, "ground_state": {"method": "r²SCAN", "program": "our DFT code", "energy_above_hull_meV_per_atom": 24, "magnetic_order": "antiferromagnetic"}, "notes_on_the_results": {"notes": ["The remaining notes are on the crystal's structure and ground state.", "Without a U, the gap in r²SCAN of a compound with moments on an open d shell can be several times too narrow.", "The ground state leaves out spin–orbit coupling, which is strong on Ru, and can change or remove the moments, and with them the order and any gap."]}, "run_times": {"this_property": ["Our DFT code, r²SCAN single point with Bader charges (40 atoms, 90 k-points, spin-polarised): 62 s on 16 vCPUs (AMD EPYC)."]}}